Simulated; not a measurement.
{"formula": "Fe2Rh2Pt5", "space_group": "Fmmm", "property": "electric field gradients and quadrupole couplings", "method": {"name": "r²SCAN", "program": "dft", "known_error": "These runs use the DFT code's usual PAW data, as the ground state did."}, "notes": ["The gradients are for atoms at rest. Vzz is the tensor's principal value of largest size. A site's number counts its element's sites in the structure's order.", "Spin–orbit coupling is left out, which can move the gradients at and beside Pt. In our tests it moved some heavy elements' by next to nothing, and Bi's in Bi₂Se₃ by over half.", "The gradients are those of the magnetic state, whose order, uneven filling of the orbitals or slight distortion can give a site a gradient or an asymmetry that the structure's symmetry forbids. Where it makes a site's atoms differ, the largest is given.", "The remaining notes are on the crystal's structure and ground state.", "r²SCAN puts the magnetic metals Cr, Fe and Co too low in energy beside many of their compounds, so one that has been made can seem unstable, most of all where that element is among its competing phases.", "r²SCAN can give a metal moments that are too large, or that the real one lacks, and can choose the wrong order."], "caution": "Some of these results are doubtful; see the notes after them.", "values": {"sites": {"Fe": {"Vzz_1e21_V_per_m2": -1.34, "asymmetry": 0.09}, "Rh": {"Vzz_1e21_V_per_m2": -1.31, "asymmetry": 0.14}, "Pt1": {"Vzz_1e21_V_per_m2": 6.16, "asymmetry": 0.02, "Vzz_axis": "along a"}, "Pt2": {"Vzz_1e21_V_per_m2": 3.4, "asymmetry": 0.94, "Vzz_axis": "at 51° to its shortest bond (to Fe)"}}}, "structure": {"cell": {"a": 3.904, "b": 11.352, "c": 11.727}, "sites": [["Fe", "8i", 0, 0, 0.341], ["Rh", "8h", 0, 0.3337, 0], ["Pt", "4a", 0, 0, 0], ["Pt", "16m", 0, 0.159, 0.1687]], "relaxed_in": "r²SCAN", "starting_structure": "a calculated one from the Alexandria database"}, "ground_state": {"method": "r²SCAN", "program": "dft", "energy_above_hull_meV_per_atom": 27, "magnetic_order": "ferromagnetic"}, "notes_on_the_results": {"notes": ["By Löwdin's projections in the DFT code, Pt1's d orbitals hold 8.94 electrons, and dxy + dx²−y² − (dxz + dyz)/2 − dz² is −0.02, with z along the axis of Vzz; Pt2's d orbitals hold 8.99 electrons, and dxy + dx²−y² − (dxz + dyz)/2 − dz² is −0.06, with z along the axis of Vzz. These counts move charge from anions to cations, so they compare only between sites with like neighbours, and to about 0.03 electron. A positive imbalance makes Vzz more positive, but uneven p orbitals, which aren't counted, often outweigh it.", "The gradient at Pt1 and Pt2 is what is left of large parts that cancel.", "At Fe and Rh, a coarser mesh of k-points may change the gradient by up to a quarter, or by 0.04 × 10²¹ V/m² where it is small.", "We haven't compared a gradient at Pt1 and Pt2 with measurement, so the known error doesn't cover it.", "Where the asymmetry is near 1, Vzz's sign and axis say little."]}, "run_times": {"this_property": ["r²SCAN single point with electric field gradients (9 atoms, 3,000 k-points, spin-polarised): 2.5 min on 16 vCPUs (Intel Xeon).", "r²SCAN single point with electric field gradients on a coarser k-mesh as a check (9 atoms, 1,536 k-points, spin-polarised): 71 s on 16 vCPUs (Intel Xeon).", "r²SCAN single point (9 atoms, 1,296 k-points, spin-polarised): 1.9 min on 16 vCPUs (AMD EPYC).", "Together these used 89 vCPU-minutes."]}}